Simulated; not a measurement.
{"formula": "Ir2AlB2", "space_group": "I4/mmm", "property": "relaxed structure and formation energy", "method": {"name": "r²SCAN", "program": "our DFT code", "known_error": "On alloys and other crystals with few anions or none in our tests, it missed measured formation enthalpies by 0.05 eV per atom and volumes by 1.5% on average. Its competing phases and elements may have used any of our builds. Put on one zero, their energies agreed within 0.13 meV per atom in nine of ten, but about one magnetic run in fifty ended in another state."}, "notes": ["A learned potential took the relaxation's first steps, and DFT finished it. No distortion of lower symmetry was looked for, except any that an order of spins or orbitals brings, so the crystal may be unstable against one.", "The values with spin–orbit coupling rest on a further run, with no atom moved. All the others leave it out. In our tests on six compounds, our DFT code and VASP differed by 0.01 eV per atom on average in the coupling's effect on the formation energy.", "The hull is built from a list of measured and predicted phases of these elements, in the same method. Most of those were relaxed by a learned potential and then loosely by DFT, which in a few left the potential's cell as it was.", "In our tests the cohesive energies of 22 transition metals missed by 0.4 eV per atom on average, and a compound carries its elements' errors in proportion.", "The states at the Fermi level are averaged over about 0.1 eV.", "The formation energy is relative to fcc Ir, fcc Al and α-rhombohedral B.", "Our list of phases has no other structure of this formula, so none was compared."], "structure": {"cell": {"a": 3.05, "c": 12.134}, "sites": [["Ir", "4e", 0, 0, 0.3767], ["Al", "2a", 0, 0, 0], ["B", "4d", 0, 0.5, 0.25]], "relaxed_in": "r²SCAN", "before_relaxation": {"source": "a calculated one from the Alexandria database", "space_group": "I4/mmm", "cell": {"a": 3.07, "c": 12.202}, "sites": [["Ir", "4e", 0, 0, 0.3768], ["Al", "2a", 0, 0, 0], ["B", "4d", 0, 0.5, 0.25]]}}, "values": {"formation_energy_eV_per_atom": -0.465, "energy_above_hull_meV_per_atom": 57, "cohesive_energy_eV_per_atom": 6.51, "band_gap_eV": 0.0, "states_at_fermi_level_per_eV_per_atom": 0.41, "unenhanced_sommerfeld_coefficient_mJ_per_K2_per_mol_of_atoms": 0.96, "density_g_per_cm3": 12.74, "volume_Å3_per_atom": 11.29, "magnetic_order": "none", "formation_energy_with_spin_orbit_eV_per_atom": -0.445, "band_gap_with_spin_orbit_eV": 0.0, "states_at_fermi_level_with_spin_orbit_per_eV_per_atom": 0.41, "dimensions_of_bonding": 3, "is_polar": false, "nearest_neighbours_Å": {"B–B": 2.16, "Ir–B": 2.17, "Ir–Al": 2.62}, "neighbours": {"Ir": "4 B at 2.17 Å, 4 Al at 2.62 Å and 5 Ir (1 at 2.99 and 4 at 3.05 Å)", "Al": "8 Ir at 2.62 Å and 4 Al at 3.05 Å", "B": "4 B at 2.16 Å and 4 Ir at 2.17 Å"}, "lowest_mixture_of_other_formulas": [{"formula": "Ir4B5", "space_group": "P2_1/m", "share_of_atoms": 0.45, "formation_energy_eV_per_atom": -0.238, "structure_is_from": "our own calculations"}, {"formula": "IrAl", "space_group": "Pm-3m", "share_of_atoms": 0.4, "formation_energy_eV_per_atom": -1.037, "structure_is_from": "the Materials Project"}, {"formula": "B", "share_of_atoms": 0.15}], "energy_above_that_mixture_meV_per_atom": 57}, "notes_on_the_results": {"notes": ["No lower state came from starting with parallel or opposed spins."]}, "run_times": {"relaxation_and_ground_state": ["The learned potential PET-MAD, first guess at the structure, which DFT may not use (5 atoms): 10 s on 4 vCPUs (AMD EPYC).", "Our DFT code, r²SCAN single point, 11 runs: from 5 s (5 atoms, 512 k-points, light settings) to 11 s (10 atoms, 256 k-points, spin-polarised, light settings) on 4 vCPUs (AMD EPYC), summing to 84 s.", "Our DFT code, r²SCAN relaxation, 2 runs (5 atoms): 13 s (675 k-points, 6 steps) and 15 s (1,600 k-points, 5 steps) on 4 vCPUs (AMD EPYC).", "Our DFT code, r²SCAN single point with band energies (5 atoms, 800 k-points, bands at 346 k-points): 10 s on 4 vCPUs (AMD EPYC).", "Our DFT code, r²SCAN single point with density of states (5 atoms, 512 k-points, 4,096-point k-mesh for the density of states): 11 s on 4 vCPUs (AMD EPYC).", "Our DFT code, r²SCAN+SOC single point with density of states (5 atoms, 512 k-points, 4,096-point k-mesh for the density of states): 12 s on 16 vCPUs (AMD EPYC).", "Together these used 13 vCPU-minutes."]}}